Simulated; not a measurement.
{"formula": "Zr3Cu3O", "space_group": "Fd-3m", "property": "plasma frequency and Fermi velocity", "method": {"name": "r²SCAN", "program": "The DFT code and BoltzTraP2 26.3.1", "known_error": "In our tests on 28 metals, its plasma frequencies missed the measured ones by 13% in the median and were mostly too high, most of all in the magnets Fe and FeSn, at 1.7 and 2.6 times the measured."}, "notes": ["BoltzTraP2 interpolated the bands from 328 irreducible k-points. The sums over the Fermi surface are at 300 K, without spin–orbit coupling. The plasma frequency is Drude's, unscreened. All electrons are taken to have one mean free path λ, which isn't calculated. Correlations that make electrons heavier are left out.", "The remaining notes are on the crystal's structure and ground state.", "r²SCAN binds monovalent Cu in oxides too weakly against divalent Cu and the metal, by about 0.1 eV for each Cu atom in our test against measurement. So it makes Cu₂O unstable against CuO and Cu, though the real one is stable."], "structure": {"origin_choice": 2, "cell": {"a": 11.831}, "sites": [["Zr", "48f", 0.4297, 0.125, 0.125], ["Cu", "16c", 0, 0, 0], ["Cu", "32e", 0.2055, 0.2055, 0.2055], ["O", "16d", 0.5, 0.5, 0.5]], "relaxed_in": "r²SCAN", "starting_structure": "a calculated one from the Alexandria database"}, "values": {"plasma_frequency_eV": 2.35, "rms_fermi_velocity_1e5_m_per_s": 2.12, "resistivity_times_mean_free_path_1e-16_ohm_m2": 21.1}, "ground_state": {"method": "r²SCAN", "program": "dft", "energy_above_hull_meV_per_atom": 52, "magnetic_order": "none"}, "notes_on_the_results": {"notes": ["On their own k-mesh, these sums have 0.69 states per eV and atom at the Fermi level."]}, "run_times": {"this_property": ["r²SCAN single point with band energies, 9 runs (28 atoms, 5×5×5 k-mesh): from 11 s (bands at 16 k-points) to 86 s (bands at 320 k-points) on 16 vCPUs (AMD EPYC), summing to 8.2 min.", "BoltzTraP2, band interpolation and Boltzmann transport, 5 runs (28 atoms, 17 bands): from 4 s (16 irreducible k-points) to 8 s (328 irreducible k-points) on 4 vCPUs (Intel Xeon), summing to 24 s.", "Together these used 2.2 vCPU-hours."]}}